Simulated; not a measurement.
{"formula": "Co2RuAl3", "space_group": "P4/mmm", "property": "optical response and colour of a metal", "method": {"name": "r²SCAN", "program": "dft", "known_error": "In our tests on 21 metals, its reflectance near 633 nm missed the measured one by 4 percentage points in the median, but by 19 to 28 in copper, TiN and AuAl₂, and in an earlier test by 38 in VN."}, "notes": ["The spectrum is that of independent particles, without local fields or spin–orbit coupling. The free electrons' damping isn't calculated, but taken as 0.1 eV. The transitions between bands are smeared by 0.1 eV, and their lifetimes, which would smooth peaks and dips, are left out.", "A reflectance is a flat surface's at normal incidence, and the colour is that of its mirror reflection in daylight. They and ε are means over polarisations. The film is free-standing and has that mean ε, and the sunlight is AM1.5G. The sphere is far smaller than the wavelength, and a value for a range is a mean over photon energy.", "These are the figures of the magnetic order that is given, and can change much with that order. The plasma energy and colour can be far off if the moments are false. Its magnetic order, with its orbitals, has less symmetry than the structure, and so adds to any difference between polarisations. Domains, or warmth, would average that part out.", "The lowest plasmon is taken as the first energy at which ε₁ rises through zero with an ε₂ under 2, or under 5 if that zero is sharp. The strongest peak of energy loss can lie far higher. Over 8 eV ε₁ often grazes zero, so the plasmon can be many eV wide, and another zero could have counted. Its energy hasn't been tested against measurement.", "The remaining notes are on the crystal's structure and ground state.", "r²SCAN puts the magnetic metals Cr, Fe and Co too low in energy beside many of their compounds, so one that has been made can seem unstable, most of all where that element is among its competing phases."], "caution": "The crystal's structure or ground state is in some doubt; see the notes after the results.", "values": {"unscreened_plasma_energy_of_free_electrons_eV": 4.29, "polarisation_of_plasmon_and_onset": "across c", "lowest_plasmon_eV": 21.15, "interband_onset_eV": null, "reflectance_percent": {"450 nm": 40, "550 nm": 49, "633 nm": 53, "650 nm": 53}, "permittivity_at_633_nm": {"ε1": -1.9, "ε2": 16}, "interband_ε2": {"0.5 eV": 48, "0.75 eV": 33, "1 eV": 26, "1.25 eV": 21, "1.5 eV": 17, "2 eV": 15, "3 eV": 9.4, "5 eV": 6.6}, "plasmonic_quality_−ε1/ε2_at_633_nm": 0.12, "colour_CIELAB": {"L*": 75, "a*": 1, "b*": 8, "C*": 9}, "sunlight_absorbed_by_an_opaque_piece_percent": 44, "daylight_through_a_10_nm_film_percent": 33, "width_of_hyperbolic_range_eV": null, "absorption_of_a_small_sphere_in_water_um2_per_um3": {"400 to 700 nm": 21, "700 to 1350 nm": 7.1}, "mean_interband_ε2_from_800_to_2500_nm": 27}, "structure": {"cell": {"a": 2.901, "c": 8.615}, "sites": [["Co", "2g", 0, 0, 0.3399], ["Ru", "1a", 0, 0, 0], ["Al", "1d", 0.5, 0.5, 0.5], ["Al", "2h", 0.5, 0.5, 0.1745]], "relaxed_in": "r²SCAN", "starting_structure": "a calculated one from the Alexandria database"}, "ground_state": {"method": "r²SCAN", "program": "dft", "energy_above_hull_meV_per_atom": 20, "magnetic_order": "antiferromagnetic"}, "notes_on_the_results": {"notes": ["The free electrons' plasma energy is 4.29 eV (4.4 across c and 4.0 along c). The plasmon is given for light polarised across c, where the crystal conducts best. That polarisation's ε₁ first rises through zero at 2.74 eV, but with an ε₂ of 10 that is too damped to count as a plasmon. The lowest zero that is sharp, or has little loss, is the plasmon at 21.15 eV.", "For light polarised across c, the ε₂ of the transitions between bands is already over 1 at 0.3 eV, the lowest energy that is looked at, so no onset is given. A clear window, in which it stays under 1 just above the plasmon, is looked for only where the plasmon lies under 5 eV.", "At 633 nm, depending on the polarisation, the reflectance runs from 50 to 56%, a contrast of 7 points by the unrounded values.", "The absorption of a small sphere of it in water has no strong, clear peak between 0.5 and 5 eV. The sphere's plasmon needs ε₁ near −3.5 and a small ε₂.", "From 2.39 eV to 2.96 eV, ε₁ is negative for one polarisation and positive for another, and that is the widest of several such stretches. But to count as hyperbolic it has to be larger in size than ε₂ in both, and no such range is 0.05 eV wide. Within that stretch it comes nearest at 2.68 eV, where ε is −0.26 + 10i across c and 1.2 + 8.8i along c.", "The order of its spins splits polarisations that the structure makes alike, so its contrast between polarisations and any hyperbolic range may owe something to that order, and aren't given as values.", "The remaining notes are on the crystal's structure and ground state.", "DFT often gives a metal weak moments that the real one lacks, so this one's may not be real.", "In its magnetic order, a distortion strains the crystal by up to 0.8%, which is averaged out in the structure that is given."]}, "run_times": {"this_property": ["r²SCAN single point with independent-particle optics (12 atoms, 576 k-points, 137 bands, k·p interpolation between the k-points, spin-polarised): 1.7 min on 16 vCPUs (AMD EPYC)."]}}